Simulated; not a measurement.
{"formula": "Y2Si2O7", "space_group": "Pnma", "property": "dielectric response", "method": {"name": "r²SCAN perturbation theory, at 0 K", "program": "dft", "known_error": "In our tests against measurements, in r²SCAN, electronic permittivities of main-group and closed-shell compounds were typically 4% too high (65 crystals), and static ones under 20 were 4% off (85, mostly measured at room temperature)."}, "notes": ["The indices and the reflectance, at normal incidence, hold well below the gap and above the vibrations, and the polarisability is by Clausius and Mossotti's relation. A single permittivity is a mean over directions, and the single index and the reflectance follow from the mean electronic permittivity. The principal indices are listed lowest first, and the birefringence is their spread.", "Tensors have x along a and y in the plane of a and b, and a Born tensor is that of the atom at its site's listed position, with a row for each direction of the field. An element's sites are numbered in the structure's order.", "The listed frequencies are harmonic, at Γ and transverse, with each degenerate set given once. Stability away from Γ wasn't calculated.", "The remaining notes are on the crystal's structure and ground state.", "The gap in r²SCAN is typically 20 to 30% too narrow, by our tests."], "caution": "The crystal's structure or ground state is in some doubt; see the notes after the results.", "structure": {"cell": {"a": 13.68, "b": 8.154, "c": 5.032}, "sites": [["Y", "8d", 0.1255, 0.0096, 0.1605], ["Si", "4c", 0.1812, 0.25, 0.6222], ["Si", "4c", 0.4595, 0.25, 0.1246], ["O", "4c", 0.0797, 0.25, 0.4391], ["O", "4c", 0.1552, 0.25, 0.9336], ["O", "4c", 0.3995, 0.25, 0.8482], ["O", "8d", 0.0476, 0.5812, 0.7913], ["O", "8d", 0.2328, 0.0858, 0.5115]], "relaxed_in": "r²SCAN", "starting_structure": "a calculated one from the Materials Project"}, "values": {"static_permittivity": 9.69, "electronic_permittivity": 3.12, "ionic_permittivity": 6.57, "refractive_index": 1.77, "principal_refractive_indices": [1.761, 1.763, 1.773], "birefringence": 0.012, "reflectance_below_the_gap": 0.077, "electronic_polarisability_Å3_per_formula_unit": 13.9, "static_permittivity_tensor": [[10.2, 0, 0], [0, 9.24, 0], [0, 0, 9.64]], "electronic_permittivity_tensor": [[3.1, 0, 0], [0, 3.14, 0], [0, 0, 3.11]], "born_charges_e": [{"site": "Y", "mean": 3.84, "tensor": [[3.89, 0.03, 0.13], [-0.1, 3.89, 0.17], [0.08, -0.04, 3.74]]}, {"site": "Si1", "mean": 3.22, "tensor": [[3.07, 0, -0.11], [0, 3.2, 0], [0.09, 0, 3.39]]}, {"site": "Si2", "mean": 3.17, "tensor": [[3.09, 0, 0.26], [0, 3.2, 0], [0.26, 0, 3.22]]}, {"site": "O1", "mean": -2.05, "tensor": [[-2.75, 0, -0.48], [0, -1.67, 0], [-0.56, 0, -1.74]]}, {"site": "O2", "mean": -2.02, "tensor": [[-1.27, 0, 0.37], [0, -2.29, 0], [0.43, 0, -2.5]]}, {"site": "O3", "mean": -2.01, "tensor": [[-1.51, 0, -0.65], [0, -2.34, 0], [-0.57, 0, -2.19]]}, {"site": "O4", "mean": -1.99, "tensor": [[-1.9, 0.16, -0.31], [0.02, -2.0, 0.63], [-0.18, 0.56, -2.07]]}, {"site": "O5", "mean": -2.0, "tensor": [[-2.31, 0.5, -0.37], [0.5, -1.94, -0.3], [-0.46, -0.24, -1.76]]}], "infrared_active_frequencies_cm-1": [81, 119, 151, 160, 169, 192, 194, 197, 205, 208, 227, 237, 241, 244, 257, 260, 264, 270, 308, 330, 339, 368, 385, 401, 404, 422, 443, 446, 467, 488, 507, 521, 529, 550, 579, 630, 645, 840, 869, 909, 910, 952, 953, 957, 963, 981, 985, 1025, 1052], "permittivity_that_each_adds": [0.09, 0.01, 0.02, 0.15, 0.08, 0.01, 0.08, 0.16, 1.27, 0.44, 0.22, 0.16, 1.02, 0.0, 0.02, 0.04, 0.99, 0.05, 0.02, 0.05, 0.01, 0.02, 0.01, 0.03, 0.01, 0.15, 0.01, 0.03, 0.13, 0.3, 0.04, 0.04, 0.1, 0.08, 0.08, 0.02, 0.01, 0.11, 0.05, 0.0, 0.0, 0.13, 0.08, 0.0, 0.07, 0.1, 0.05, 0.01, 0.0], "other_optical_frequencies_cm-1": [86, 92, 97, 113, 113, 130, 132, 151, 152, 153, 154, 156, 165, 168, 174, 185, 192, 193, 196, 204, 206, 211, 218, 220, 227, 235, 238, 239, 241, 248, 256, 260, 265, 276, 284, 292, 319, 321, 327, 348, 370, 375, 384, 411, 423, 424, 427, 428, 451, 458, 462, 468, 499, 507, 518, 518, 521, 523, 549, 555, 587, 604, 629, 655, 844, 853, 903, 909, 952, 956, 957, 958, 974, 978, 1007, 1011, 1014, 1021, 1028, 1048], "highest_polar_longitudinal_frequency_cm-1": 1075}, "measured": ["Measured on Y2Si2O7 (phase not stated): refractive index 1.731 (at 589 nm, least principal value).", "Measured on Y2Si2O7 (phase not stated): refractive index 1.744 (at 589 nm, greatest principal value)."], "ground_state": {"method": "r²SCAN", "program": "dft", "energy_above_hull_meV_per_atom": 5, "magnetic_order": "none"}, "notes_on_the_results": {"notes": ["Of the 6.57 that the ions add to the mean permittivity, 1.27 comes from the vibration at 205 cm⁻¹ (kinetic energy 45% O, 40% Y and 15% Si), 1.02 from that at 241 cm⁻¹ (56% O and 35% Y) and 0.99 from that at 264 cm⁻¹ (58% O, 32% Y and 10% Si). The lowest vibration that adds 0.1 or more is at 160 cm⁻¹ (50% O, 26% Y and 23% Si), and adds 0.15. The polar vibrations' mean frequency, weighted by what each adds and taken over inverse squares, is 250 cm⁻¹. That leaves out those under 119 cm⁻¹, which together add only 0.09.", "The lowest optical vibration's kinetic energy is 56% Y, 28% O and 16% Si, and the highest one's 81% O and 19% Si.", "The structure's symmetry forbids piezoelectricity.", "The remaining notes are on the crystal's structure and ground state.", "The crystal lies 5 meV per atom above another structure of this formula, a measured one (COD 2013549) in space group C2/m."]}, "run_times": {"this_property": ["r²SCAN DFPT Γ-point phonons, permittivity and Born charges with their ground state (44 atoms, 24 k-points, further k-points of its own for the field's response): 2.3 min on 16 vCPUs (AMD EPYC)."]}}